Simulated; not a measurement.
{"formula": "SrCuBiSb", "space_group": "P4/nmm", "property": "Mössbauer parameters", "of": {"nucleus": "121Sb"}, "method": {"name": "r²SCAN+rVV10", "program": "dft", "known_error": "In our tests its isomer shifts missed 16 measured ones by 0.5 mm/s on average, and its quadrupole couplings missed 83 measured ones of various elements, three of them Sb's, by 10% in the median."}, "notes": ["The parameters are for atoms at rest. Velocities are for the γ ray of 37.13 keV. The coupling is eQVzz, for the ground level's tabulated quadrupole moment Q of −543 mb (Stone, IAEA, INDC(NDS)-0833, 2021).", "The isomer shift is against InSb, from the density at the nucleus by a straight line that is fitted to the measured shifts of 16 sites. In our tests that line put InSb itself at +0.47 mm/s, and not at zero. How well it ranks similar crystals hasn't been tested.", "Spin–orbit coupling is left out, which can move the gradients at and beside Bi and Sb. In our tests it moved some heavy elements' by next to nothing, and Bi's in Bi₂Se₃ by over half."], "structure": {"origin_choice": 2, "cell": {"a": 4.489, "c": 10.696}, "sites": [["Sr", "2c", 0.25, 0.25, 0.2361], ["Cu", "2a", 0.75, 0.25, 0], ["Bi", "2b", 0.75, 0.25, 0.5], ["Sb", "2c", 0.25, 0.25, 0.8713]], "relaxed_in": "r²SCAN+rVV10", "starting_structure": "a calculated one from the Alexandria database"}, "values": {"sites": {"Sb": {"isomer_shift_mm_per_s": 0.92, "quadrupole_coupling_mm_per_s": -2.74, "Vzz_1e21_V_per_m2": 6.24, "asymmetry": 0, "Vzz_axis": "along c"}}}, "ground_state": {"method": "r²SCAN+rVV10", "program": "dft", "energy_above_hull_meV_per_atom": 52, "magnetic_order": "none"}, "notes_on_the_results": {"notes": ["By Löwdin's projections, Sb's valence shell holds 1.56 s and 3.91 p electrons, of which the p orbital along the axis of Vzz holds 1.26 electrons, and the two across it 1.32 each on average. These counts move charge from anions to cations, so they compare only between sites with like neighbours, and to about 0.03 electron. In our tests an imbalance of under 0.2 electron followed the gradient poorly. In a few test crystals an s electron was worth about −19 mm/s of shift, and a p electron +1."]}, "run_times": {"this_property": ["r²SCAN+rVV10 single point with electric field gradients, 2 runs (8 atoms): 10 s (800 k-points) and 18 s (1,960 k-points) on 16 vCPUs (AMD EPYC).", "r²SCAN+rVV10 single point (8 atoms, 384 k-points): 20 s on 4 vCPUs (AMD EPYC).", "Together these used 8.8 vCPU-minutes."]}}